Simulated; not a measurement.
{"formula": "Sr7Os4O19", "space_group": "C2/m", "property": "surface energy and work function", "of": {"face": "(0 0 1)", "termination": "Sr, with O at 0.24 Å beneath it as cut"}, "method": {"name": "r²SCAN on a slab", "program": "dft", "known_error": "In our r²SCAN tests on four faces of Fe and Ni, work functions were 0.25 to 1.0 eV too low, and Fe's mean surface energy matched measurement; other magnets' are untested."}, "notes": ["The slab was started in the crystal's magnetic order, and no other was tried at the face.", "The surface stress is rough: in our test on one face of a metal, it went from 0.8 to 1.9 N/m with the mesh and the thickness.", "The moments are sizes, for each element's outermost atoms, however deep those lie. Each is within a sphere whose radius is about 0.4 of its atom's shortest bond, so a change in that bond at the face changes the value by that alone.", "The cut breaks 21.1 Sr–O (2.50 to 2.66 Å) bonds per nm², for the two new faces together.", "The slab is bare and stoichiometric. A learned potential (PET-OMat) chose its cut and starting positions, from which r²SCAN relaxed it. A reconstruction may have been missed, and no other thickness was tried.", "The values leave out spin–orbit coupling.", "The remaining notes are on the crystal's structure and ground state.", "Without a U, r²SCAN can turn an insulating oxide or halide with moments into a metal.", "The magnetic orders were compared without spin–orbit coupling, which is strong on Os, and can change which is lowest.", "r²SCAN can give a metal moments that are too large, or that the real one lacks, and can choose the wrong order."], "values": {"surface_energy_J_per_m2": 0.81, "work_function_eV": 2.49, "tensile_surface_stress_averaged_over_directions_N_per_m": 0.6, "outer_atoms_move_out_from_slab_middle_A": {"Sr": -0.3}, "moment_within_spheres_of_topmost_atoms_μB": {"Os": 0.56}, "their_moment_within_spheres_in_the_crystal_μB": {"Os": 0.52}}, "structure": {"cell": {"a": 13.645, "b": 5.569, "c": 10.387, "beta": 98.66}, "sites": [["Sr", "2a", 0, 0, 0], ["Sr", "4i", 0.0832, 0, 0.6674], ["Sr", "4i", 0.2934, 0, 0.9113], ["Sr", "4i", 0.3606, 0, 0.5448], ["Os", "4i", 0.1695, 0, 0.2822], ["Os", "4i", 0.4654, 0, 0.1771], ["O", "2b", 0, 0.5, 0], ["O", "4i", 0.103, 0, 0.4316], ["O", "4i", 0.1981, 0, 0.1175], ["O", "4i", 0.4535, 0, 0.3552], ["O", "8j", 0.0709, 0.2541, 0.2158], ["O", "8j", 0.1263, 0.2542, 0.8753], ["O", "8j", 0.2428, 0.2614, 0.6518]], "relaxed_in": "r²SCAN", "starting_structure": "a calculated one from the Materials Cloud three-dimensional crystals database, as copied in the data set Massive Atomic Diversity", "slab": {"atoms": 120, "thickness_A": 20.5, "surface_cell": {"a": 5.57, "b": 13.64, "gamma": 90.0}}}, "ground_state": {"method": "r²SCAN", "program": "dft", "energy_above_hull_meV_per_atom": 0, "magnetic_order": "antiferromagnetic"}, "notes_on_the_results": {"notes": ["The remaining notes are on the crystal's structure and ground state.", "Against the structure on which the magnetic orders were first compared, the lowest one's relaxation shifts atoms by up to 0.05 Å."]}, "run_times": {"this_property": ["The learned potential PET-OMat, first guess at the structure, which DFT may not use (60 atoms): 10 s on 4 vCPUs (Intel Xeon).", "The learned potential PET-OMat, screening and relaxations of candidate slabs, 6 runs: from 10 s (at most 96 atoms) to 15 min (at most 169 atoms, 6 faces) on 16 vCPUs (AMD EPYC), summing to 26 min.", "r²SCAN relaxation in a fixed cell, 3 runs (spin-polarised, cell with vacuum): from 3.1 min (60 atoms, 28 k-points, 8 steps) to 6.0 min (120 atoms, 12 k-points, 7 steps) on 16 vCPUs, summing to 12 min.", "r²SCAN single point, 6 runs (spin-polarised): from 2.8 min (60 atoms, 300 k-points) to 9.9 min (60 atoms, 280 k-points) on 16 vCPUs, summing to 39 min.", "r²SCAN single point with band energies (120 atoms, 24 k-points, bands at 14 k-points, spin-polarised, cell with vacuum): 8.4 min on 16 vCPUs (AMD EPYC).", "Together these used 23 vCPU-hours.", "These runs were for 3 cuts of its faces together."]}}